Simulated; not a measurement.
{"formula": "CaMoO4", "space_group": "I4_1/a", "property": "relaxed structure and ground state", "method": {"name": "r²SCANh", "program": "dft", "in_general": "The crystal is relaxed with density functional theory in a plane-wave PAW code, using r²SCANh, a hybrid of r²SCAN with a tenth of exact exchange, with spin. DFT starts from a learned potential's guess (PET-MAD or PET-OMat) where that lies near the starting structure, and from the starting structure too where the guess goes far. A few collinear magnetic orders are tried wherever a moment survives, and the relaxation keeps the starting symmetry unless such an order lowers it. All this is at 0 K, for perfectly ordered crystals, without zero-point energy, spin–orbit coupling, a Hubbard U or long-range dispersion forces. Here r²SCAN relaxes each crystal first and searches its magnetic orders. r²SCANh then relaxes it again on a coarser k-mesh, and its energy is corrected to the usual mesh by the change that r²SCAN shows between the two. That leaves an error of about 2 meV per atom in an insulator, and up to 20 in a metal. Where both functionals give a crystal no moments and a gap of over 0.15 eV, and r²SCAN shows that the coarser mesh displaces its structure, that is corrected in the same way."}, "values": {"volume_Å3_per_atom": 12.88, "density_g_per_cm3": 4.3, "formation_energy_eV_per_atom": -2.734, "band_gap_eV": 4.73, "least_direct_gap_eV": 4.73, "magnetic_order": "none"}, "structure": {"origin_choice": 2, "cell": {"a": 5.215, "c": 11.366}, "sites": [["Ca", "4a", 0, 0.25, 0.125], ["Mo", "4b", 0, 0.25, 0.625], ["O", "16f", 0.1497, 0.0078, 0.7095]], "relaxed_in": "r²SCANh", "starting_structure": "a measured one from the Crystallography Open Database", "before_relaxation": {"space_group": "I4_1/a", "origin_choice": 2, "cell": {"a": 5.224, "c": 11.428}, "sites": [["Ca", "4a", 0, 0.25, 0.125], ["Mo", "4b", 0, 0.25, 0.625], ["O", "16f", 0.1481, 0.0066, 0.7094]]}}, "measured": ["Measured at 298 K: a = 5.224 Å and c = 11.428 Å (Murai et al., Journal of Mineralogical and Petrological Sciences, 2023; COD 1570754). The relaxed volume is 0.9% smaller. In the measured cell, the relaxed fractional coordinates put every atom within 0.02 Å of its measured place."], "notes_on_the_results": {"notes": ["Relaxed CaMoO₄: space group I4_1/a, 12 atoms in the primitive cell, 12.88 Å³ per atom, 4.30 g/cm³", "Neighbours: Ca has 8 O (4 at 2.44 and 4 at 2.46 Å) [CaO₈ triangular dodecahedron]. Mo has 4 O at 1.77 Å [MoO₄ tetrahedron, angles 107 to 114°]. O has 1 Mo at 1.77 Å and 2 Ca at 2.44 and 2.46 Å. The shortest Ca–Mo distance is 3.69 Å, Ca–Ca 3.86 Å and Mo–Mo 3.86 Å.", "Formation energy: −2.734 eV per atom, from fcc Ca (space group Fm-3m), bcc Mo (space group Im-3m) and O₂ molecules.", "Magnetism: no moments.", "r²SCAN had relaxed the crystal to 12.95 Å³ per atom.", "Band gap (r²SCANh): 4.73 eV, direct, at Γ. On this structure r²SCAN's gap is 3.88 eV, and direct."]}, "run_times": {"this_calculation": ["r²SCAN single point, 4 runs (12 atoms): from 6 s (245 k-points) to 15 s (75 k-points, spin-polarised) on 4 vCPUs (Intel Xeon), summing to 37 s.", "r²SCAN relaxation (12 atoms, 75 k-points, 5 steps): 17 s on 4 vCPUs (Intel Xeon).", "r²SCANh relaxation (12 atoms, 3×3×3 k-mesh, 4 steps): 79 s on 16 vCPUs (Intel Xeon).", "r²SCAN single point with band energies, 2 runs (12 atoms, 75 k-points): 3 s (bands at 3 k-points) and 11 s (bands at 80 k-points) on 4 vCPUs (Intel Xeon).", "r²SCANh single point (12 atoms, 32 k-points): 12 s on 16 vCPUs (Intel Xeon).", "Together these used 29 vCPU-minutes."]}}